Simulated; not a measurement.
{"material": "amorphous Si₀.₇Zr₀.₃O₂ on monolayer WS₂", "family": "amorphous insulators on monolayer channels", "design": {"channel": "WS2", "host": "Si", "guest": "Zr", "share": 0.3, "nitrogen": 0}, "what": "one periodic stack of amorphous Si₀.₇Zr₀.₃O₂ and monolayer WS₂, with two interfaces", "formula": "W12Zr12H8O84S24Si28", "method": "A stack is periodic, with one perfect trigonal prismatic sheet of 12 formula units between the two faces of a film of the insulator. The film was melted and quenched alone by the learned potential PET-MAD, with every mass set to 25 u, and four hydrogens on each face, which extra anions balance (two H₂O in an oxide). Restraints kept it within 21 Å, the anions apart, and each hydrogen on an anion near its face. That potential, with D3's dispersion, laid the sheet on the film and set the stack's height. Then r²SCAN+rVV10 relaxed its atoms for up to about eight steps at Γ, and r²SCAN at one other k-point lined up the sheet and the film's middle by the potentials at their atoms. The insulator's edges are medians over 6 cells of the glass alone, which PET-MAD quenched and r²SCAN relaxed. They are from PBE0 with 1/ε∞ of exact exchange, in one snapshot of PET-MAD's zero-point and 300 K vibrations. The sheet is cut from the 2H crystal, as r²SCAN+rVV10 relaxes that. Its edges are the free sheet's in HSE06, each moved as spin–orbit coupling moves r²SCAN's. The code is our DFT code, but for the crystal, the spin–orbit shifts and the glass's ε∞, which are VASP's.", "check_against_measurements": {"summary": "This method failed its check, against 20 barriers for holes by photoemission on MoS₂ and WS₂ of one or more layers. A change of insulator was 1.31 eV off (root mean square), where 0.5 was allowed and predicting no change gives 1.28. The values were 1.0 eV off, and the worst, one each of TiO₂ and ZnO, 2.5 eV. Three changes of channel on silica were 0.95 eV off, against 0.57. Six conduction edges by internal photoemission were from 0.4 eV too low to 1.4 eV too high. These figures are from before hydrogen was tethered to the anions in the melt. The channel's gap, which the barrier for electrons subtracts, is unchecked, as are the density, the permittivity and the bonds.", "properties": {}}, "caveats": ["The barriers rest on the dipoles of the film's faces, which the potential and the assumed amount of hydrogen set, and the standard errors leave that out. The potential feels no long-range field, and nothing keeps a film unpolarised. So a stack's barriers are for the film's middle, between faces whose own can differ by 2 eV. An insulator that is grown on a sheet may meet it quite differently, and its screening of the sheet's gap isn't included.", "A stack has a gap if r²SCAN gives it over 0.3 eV at its one k-point. The others are averaged in, and the mean is unsound if they are the majority.", "By our own rule, a cell is partly crystallised if its cations' strongest Bragg peak is over half a perfect crystal's. Glassy ones have 0.15 to 0.4 of it, and some lie between.", "The hybrid's gaps of these glasses can miss those of real films by about 2 eV either way. Silica's is 9.9 eV against a measured 8.9 (Afanas'ev and Stesmans, 2000).", "The quick quench leaves defects in some films, such as molecules of water, or silicon with under four anions."], "against_photoemission": "This very pair wasn't compared. In the check's SiO₂ on monolayer WS₂, the barrier for holes is 0.97 eV above one group's measured value. In the check's SiO₂ on multilayer WS₂, the insulator's conduction edge over the channel's valence edge is 0.59 eV above one group's measured value, and the barrier for holes is 0.85 eV above one group's measured value. This design may miss by another amount.", "this_stack": {"electron_barrier_ev": 2.945, "hole_barrier_ev": 3.15, "r2scan_gap_at_one_k_point_ev": 2.469}, "mean_of_all_stacks": {"electron_barrier_ev": 2.302, "hole_barrier_ev": 3.799, "percent_with_a_gap": 100.0}, "partly_crystallised": false, "strongest_bragg_peak_of_the_cations": 0.174, "closest_pair_across_without_hydrogen": {"atoms": "S–O", "angstrom": 2.84}, "hydrogens_on_no_anion": 0, "oxygens_with_two_or_more_hydrogens": 1, "silicons_with_under_four_anions": 0, "quench_ps": 13.8, "structure_from_learned_potential": {"lattice_angstrom": [[10.97, 0.0, 0.0], [-5.485, 9.5, 0.0], [0.0, 0.0, 25.752]], "sites_fractional": [["W", 0.1611, 0.6773, 0.0582], ["S", 0.8288, 0.3433, 0.9967], ["S", 0.8274, 0.3445, 0.1185], ["W", 0.3292, 0.011, 0.0587], ["S", 0.9963, 0.6792, 0.997], ["S", 0.9937, 0.6771, 0.1184], ["W", 0.1616, 0.1789, 0.059], ["S", 0.8296, 0.8454, 0.9969], ["S", 0.8268, 0.843, 0.1181], ["W", 0.3277, 0.5109, 0.0575], ["S", 0.9955, 0.1776, 0.9977], ["S", 0.9931, 0.1767, 0.1193], ["W", 0.4943, 0.8452, 0.0569], ["S", 0.1604, 0.5102, 0.9976], ["S", 0.162, 0.5109, 0.1188], ["W", 0.4954, 0.344, 0.0574], ["S", 0.1632, 0.0133, 0.9995], ["S", 0.1615, 0.0107, 0.1193], ["W", 0.662, 0.6776, 0.0568], ["S", 0.3275, 0.3436, 0.9974], ["S", 0.3308, 0.3468, 0.1186], ["W", 0.828, 0.0108, 0.0579], ["S", 0.4945, 0.6776, 0.9965], ["S", 0.4948, 0.6796, 0.1165], ["W", 0.6617, 0.1775, 0.0577], ["S", 0.3261, 0.8442, 0.9973], ["S", 0.329, 0.844, 0.1187], ["W", 0.8288, 0.5104, 0.0569], ["S", 0.4941, 0.1763, 0.9972], ["S", 0.4959, 0.1788, 0.1187], ["W", 0.9946, 0.8441, 0.0582], ["S", 0.6615, 0.5107, 0.996], ["S", 0.6628, 0.511, 0.1168], ["W", 0.9942, 0.3438, 0.0583], ["S", 0.6624, 0.0114, 0.9968], ["S", 0.6605, 0.0101, 0.1182], ["Zr", 0.9006, 0.2872, 0.6697], ["Zr", 0.9315, 0.5083, 0.5745], ["O", 0.0948, 0.3951, 0.7012], ["Si", 0.0588, 0.6596, 0.6721], ["O", 0.1379, 0.6855, 0.7282], ["O", 0.0363, 0.0172, 0.3554], ["O", 0.2173, 0.9261, 0.3383], ["Zr", 0.8706, 0.0373, 0.7812], ["O", 0.2641, 0.3289, 0.7552], ["Si", 0.2648, 0.5975, 0.4537], ["O", 0.4515, 0.2293, 0.629], ["Si", 0.322, 0.2495, 0.4207], ["O", 0.3286, 0.1696, 0.812], ["Si", 0.0554, 0.2592, 0.573], ["O", 0.8421, 0.6096, 0.8652], ["Si", 0.6387, 0.2087, 0.5208], ["O", 0.9992, 0.2323, 0.5141], ["O", 0.0619, 0.1317, 0.8121], ["O", 0.9885, 0.7602, 0.6711], ["O", 0.8612, 0.1634, 0.732], ["O", 0.9357, 0.1289, 0.28], ["O", 0.354, 0.1207, 0.4215], ["O", 0.9289, 0.1358, 0.6112], ["Si", 0.7762, 0.6504, 0.34], ["Si", 0.3054, 0.0258, 0.2864], ["O", 0.5166, 0.0859, 0.8082], ["O", 0.2022, 0.6937, 0.4294], ["O", 0.4732, 0.1916, 0.7261], ["O", 0.837, 0.6189, 0.5905], ["O", 0.2946, 0.6489, 0.338], ["O", 0.7764, 0.7076, 0.2827], ["Si", 0.3326, 0.7567, 0.8567], ["O", 0.5688, 0.6495, 0.5172], ["O", 0.3559, 0.5958, 0.7239], ["O", 0.4877, 0.9349, 0.3798], ["Zr", 0.3346, 0.9316, 0.422], ["O", 0.3048, 0.6462, 0.5143], ["O", 0.9377, 0.7386, 0.3634], ["Zr", 0.6026, 0.5822, 0.452], ["Si", 0.7715, 0.0206, 0.2784], ["O", 0.2903, 0.9215, 0.2395], ["O", 0.4007, 0.9061, 0.4903], ["O", 0.7013, 0.2548, 0.6666], ["O", 0.1991, 0.2548, 0.5782], ["Si", 0.3047, 0.4996, 0.843], ["Zr", 0.3357, 0.1769, 0.5661], ["O", 0.423, 0.6441, 0.43], ["Si", 0.1513, 0.7858, 0.7766], ["O", 0.6575, 0.6602, 0.375], ["Si", 0.6365, 0.1956, 0.2877], ["O", 0.3099, 0.6156, 0.8848], ["O", 0.8793, 0.9032, 0.7318], ["O", 0.2766, 0.2817, 0.3657], ["O", 0.7973, 0.6214, 0.4627], ["O", 0.4758, 0.0119, 0.6581], ["O", 0.274, 0.3464, 0.8597], ["Zr", 0.729, 0.0718, 0.4083], ["O", 0.2393, 0.1221, 0.27], ["O", 0.1873, 0.2106, 0.4601], ["O", 0.0033, 0.4852, 0.3181], ["O", 0.7357, 0.8945, 0.236], ["O", 0.1937, 0.7442, 0.8329], ["O", 0.4518, 0.9018, 0.8836], ["O", 0.1909, 0.6292, 0.2466], ["O", 0.7107, 0.9565, 0.3368], ["O", 0.7315, 0.9367, 0.5435], ["Zr", 0.9823, 0.6496, 0.4449], ["Si", 0.5591, 0.979, 0.6132], ["O", 0.7088, 0.0103, 0.8303], ["O", 0.4605, 0.3874, 0.4428], ["O", 0.9405, 0.1827, 0.4165], ["Si", 0.4703, 0.6876, 0.767], ["O", 0.1099, 0.8704, 0.4288], ["Zr", 0.5427, 0.8106, 0.5079], ["Zr", 0.5027, 0.7597, 0.3595], ["Si", 0.5316, 0.18, 0.6692], ["O", 0.092, 0.9158, 0.8879], ["Si", 0.6573, 0.7307, 0.2537], ["Si", 0.0705, 0.2626, 0.4568], ["O", 0.4512, 0.8344, 0.5835], ["O", 0.6559, 0.8841, 0.4391], ["O", 0.4411, 0.8056, 0.8008], ["O", 0.6849, 0.9609, 0.6398], ["Si", 0.0732, 0.9011, 0.3699], ["Zr", 0.1332, 0.1993, 0.3086], ["O", 0.6766, 0.09, 0.2593], ["O", 0.6195, 0.7869, 0.742], ["O", 0.1545, 0.4322, 0.4463], ["O", 0.7591, 0.4944, 0.3355], ["Si", 0.1697, 0.5371, 0.3007], ["O", 0.6011, 0.6153, 0.2067], ["Zr", 0.257, 0.7953, 0.5524], ["O", 0.7419, 0.2535, 0.3414], ["O", 0.6652, 0.1504, 0.466], ["O", 0.0025, 0.7685, 0.7899], ["Si", 0.7432, 0.7495, 0.727], ["O", 0.7189, 0.6731, 0.6722], ["O", 0.7798, 0.3569, 0.5359], ["Si", 0.8552, 0.7148, 0.8187], ["O", 0.8784, 0.8782, 0.6107], ["Si", 0.856, 0.7314, 0.6333], ["O", 0.5015, 0.2288, 0.5212], ["O", 0.8519, 0.8541, 0.8415], ["O", 0.1489, 0.6906, 0.6188], ["O", 0.0536, 0.6491, 0.5193], ["O", 0.6809, 0.3251, 0.2475], ["O", 0.526, 0.6984, 0.2892], ["O", 0.2711, 0.9424, 0.7614], ["O", 0.1773, 0.3969, 0.2901], ["Si", 0.8046, 0.9702, 0.5989], ["Si", 0.228, 0.2371, 0.8088], ["Si", 0.8588, 0.4258, 0.3509], ["O", 0.2472, 0.9726, 0.5625], ["O", 0.4599, 0.5858, 0.8147], ["O", 0.6196, 0.1036, 0.5699], ["Si", 0.5521, 0.9734, 0.8315], ["O", 0.9018, 0.4622, 0.4107], ["Si", 0.2169, 0.4454, 0.7412], ["O", 0.4716, 0.1236, 0.3031], ["O", 0.1872, 0.4852, 0.8007], ["O", 0.7358, 0.6463, 0.7743], ["O", 0.9352, 0.4969, 0.6624], ["Si", 0.3958, 0.0989, 0.7757], ["O", 0.0274, 0.3831, 0.5959], ["H", 0.5, 0.5624, 0.2051], ["H", 0.1204, 0.5802, 0.2204], ["H", 0.2632, 0.8234, 0.2456], ["H", 0.6695, 0.402, 0.2592], ["H", 0.0695, 0.8231, 0.8995], ["H", 0.7686, 0.5809, 0.8906], ["H", 0.1328, 0.9748, 0.9183], ["H", 0.935, 0.9028, 0.8644]]}, "structure_after_r2scan": {"lattice_angstrom": [[10.97, 0.0, 0.0], [-5.485, 9.5, 0.0], [0.0, 0.0, 25.752]], "sites_fractional": [["W", 0.1653, 0.6762, 0.0579], ["S", 0.8324, 0.3419, 0.9963], ["S", 0.8316, 0.3432, 0.1186], ["W", 0.3329, 0.0097, 0.0586], ["S", 0.0, 0.6778, 0.9966], ["S", 0.998, 0.6752, 0.1187], ["W", 0.1655, 0.1778, 0.0589], ["S", 0.8331, 0.8436, 0.9967], ["S", 0.8307, 0.8414, 0.1187], ["W", 0.3321, 0.51, 0.0572], ["S", 0.9992, 0.176, 0.9972], ["S", 0.9974, 0.1758, 0.1195], ["W", 0.4985, 0.8437, 0.0567], ["S", 0.1639, 0.5087, 0.997], ["S", 0.1654, 0.5092, 0.1186], ["W", 0.499, 0.3426, 0.0573], ["S", 0.1668, 0.0123, 0.999], ["S", 0.1655, 0.0097, 0.1196], ["W", 0.6656, 0.6761, 0.057], ["S", 0.3313, 0.3424, 0.997], ["S", 0.3342, 0.3452, 0.119], ["W", 0.832, 0.0093, 0.0579], ["S", 0.4987, 0.6764, 0.9959], ["S", 0.4988, 0.6785, 0.1169], ["W", 0.6655, 0.1764, 0.0575], ["S", 0.3298, 0.8428, 0.9969], ["S", 0.3329, 0.8423, 0.1188], ["W", 0.8327, 0.5091, 0.0568], ["S", 0.4982, 0.1752, 0.9967], ["S", 0.4997, 0.1771, 0.119], ["W", 0.9985, 0.8429, 0.0582], ["S", 0.6654, 0.509, 0.9958], ["S", 0.6671, 0.5091, 0.1172], ["W", 0.998, 0.3421, 0.058], ["S", 0.6666, 0.0105, 0.9964], ["S", 0.6644, 0.0092, 0.1184], ["Zr", 0.8988, 0.2877, 0.6695], ["Zr", 0.929, 0.5087, 0.5747], ["O", 0.0931, 0.3976, 0.7007], ["Si", 0.0563, 0.6604, 0.6723], ["O", 0.1338, 0.686, 0.7288], ["O", 0.0385, 0.0188, 0.3564], ["O", 0.2198, 0.9268, 0.3393], ["Zr", 0.868, 0.0381, 0.7813], ["O", 0.2599, 0.3295, 0.7551], ["Si", 0.2667, 0.598, 0.4533], ["O", 0.4492, 0.226, 0.6284], ["Si", 0.3233, 0.2511, 0.4208], ["O", 0.3262, 0.1725, 0.8119], ["Si", 0.0554, 0.2619, 0.5725], ["O", 0.8311, 0.6055, 0.8631], ["Si", 0.6379, 0.2062, 0.5213], ["O", 0.0002, 0.2347, 0.5136], ["O", 0.0588, 0.1321, 0.8128], ["O", 0.9835, 0.7588, 0.6715], ["O", 0.861, 0.1654, 0.7318], ["O", 0.9368, 0.1275, 0.28], ["O", 0.3569, 0.1231, 0.4216], ["O", 0.9277, 0.1388, 0.6108], ["Si", 0.7792, 0.6509, 0.3401], ["Si", 0.3081, 0.0261, 0.2871], ["O", 0.5105, 0.0852, 0.8081], ["O", 0.2042, 0.6953, 0.4299], ["O", 0.4705, 0.1919, 0.7258], ["O", 0.8355, 0.6209, 0.5899], ["O", 0.2944, 0.6489, 0.339], ["O", 0.7793, 0.709, 0.2831], ["Si", 0.3294, 0.759, 0.8571], ["O", 0.5714, 0.6541, 0.5165], ["O", 0.3543, 0.5972, 0.7238], ["O", 0.4896, 0.9357, 0.3803], ["Zr", 0.3365, 0.9337, 0.4221], ["O", 0.3063, 0.6457, 0.5141], ["O", 0.9412, 0.7391, 0.3635], ["Zr", 0.6053, 0.5836, 0.4521], ["Si", 0.7722, 0.0196, 0.2785], ["O", 0.2955, 0.9215, 0.241], ["O", 0.4011, 0.9058, 0.4906], ["O", 0.6993, 0.255, 0.6664], ["O", 0.1975, 0.2545, 0.5782], ["Si", 0.3012, 0.5018, 0.8432], ["Zr", 0.334, 0.1747, 0.5655], ["O", 0.4248, 0.6448, 0.4296], ["Si", 0.1466, 0.7873, 0.777], ["O", 0.6611, 0.6608, 0.3755], ["Si", 0.6379, 0.1958, 0.2883], ["O", 0.3059, 0.6173, 0.8847], ["O", 0.8764, 0.9061, 0.7308], ["O", 0.2809, 0.2843, 0.3654], ["O", 0.7998, 0.622, 0.4636], ["O", 0.4761, 0.0105, 0.6592], ["O", 0.2702, 0.3486, 0.8596], ["Zr", 0.7288, 0.0714, 0.4078], ["O", 0.2407, 0.1215, 0.2707], ["O", 0.1861, 0.2095, 0.4593], ["O", 0.0037, 0.4834, 0.3187], ["O", 0.7342, 0.8926, 0.2366], ["O", 0.1912, 0.7471, 0.833], ["O", 0.4496, 0.9037, 0.8835], ["O", 0.1912, 0.6302, 0.2478], ["O", 0.7112, 0.9551, 0.3369], ["O", 0.733, 0.9404, 0.5432], ["Zr", 0.9846, 0.6511, 0.4449], ["Si", 0.5579, 0.9774, 0.6138], ["O", 0.7059, 0.0133, 0.8296], ["O", 0.4595, 0.3886, 0.4448], ["O", 0.941, 0.1843, 0.4158], ["Si", 0.4676, 0.6901, 0.767], ["O", 0.112, 0.8727, 0.4295], ["Zr", 0.5445, 0.8142, 0.5076], ["Zr", 0.5032, 0.7594, 0.3592], ["Si", 0.5294, 0.1786, 0.6693], ["O", 0.0796, 0.9125, 0.8874], ["Si", 0.658, 0.729, 0.254], ["Si", 0.0709, 0.2633, 0.4562], ["O", 0.4506, 0.833, 0.584], ["O", 0.6576, 0.8843, 0.4389], ["O", 0.4375, 0.8071, 0.8007], ["O", 0.6851, 0.9602, 0.6399], ["Si", 0.0754, 0.9025, 0.3704], ["Zr", 0.135, 0.1997, 0.3088], ["O", 0.6778, 0.0899, 0.26], ["O", 0.6171, 0.7903, 0.7423], ["O", 0.1564, 0.4328, 0.4455], ["O", 0.7609, 0.4946, 0.3361], ["Si", 0.1703, 0.537, 0.3013], ["O", 0.6008, 0.612, 0.2079], ["Zr", 0.2565, 0.7922, 0.5524], ["O", 0.7426, 0.253, 0.3423], ["O", 0.6656, 0.1481, 0.4668], ["O", 0.9973, 0.7688, 0.7901], ["Si", 0.7398, 0.7528, 0.7256], ["O", 0.7151, 0.6793, 0.67], ["O", 0.7786, 0.3548, 0.5367], ["Si", 0.8477, 0.7129, 0.8172], ["O", 0.8825, 0.8831, 0.61], ["Si", 0.8542, 0.7336, 0.6326], ["O", 0.5004, 0.2259, 0.5212], ["O", 0.8416, 0.8512, 0.8399], ["O", 0.1478, 0.693, 0.6195], ["O", 0.0535, 0.647, 0.5195], ["O", 0.6845, 0.3251, 0.248], ["O", 0.5268, 0.6952, 0.2902], ["O", 0.2646, 0.9441, 0.7609], ["O", 0.1792, 0.3974, 0.2904], ["Si", 0.8053, 0.9725, 0.5987], ["Si", 0.2248, 0.239, 0.809], ["Si", 0.8599, 0.4254, 0.3515], ["O", 0.2479, 0.9707, 0.5623], ["O", 0.4565, 0.5881, 0.8148], ["O", 0.6177, 0.1018, 0.5706], ["Si", 0.549, 0.9752, 0.8315], ["O", 0.9037, 0.4631, 0.4113], ["Si", 0.2145, 0.4474, 0.7411], ["O", 0.4737, 0.1247, 0.3044], ["O", 0.1844, 0.4872, 0.8003], ["O", 0.7318, 0.6463, 0.7715], ["O", 0.9329, 0.4975, 0.662], ["Si", 0.3911, 0.0996, 0.7754], ["O", 0.0288, 0.3862, 0.5958], ["H", 0.4996, 0.5571, 0.2075], ["H", 0.1199, 0.5833, 0.2217], ["H", 0.2644, 0.8221, 0.2467], ["H", 0.6689, 0.4011, 0.2572], ["H", 0.0559, 0.8206, 0.9006], ["H", 0.7544, 0.5722, 0.8874], ["H", 0.1267, 0.9753, 0.9164], ["H", 0.9213, 0.8981, 0.8645]]}, "definitions": "The barrier for holes is the channel's valence edge less the insulator's, and that for electrons is the insulator's conduction edge less the channel's. By our own rule, the glass's valence edge passes over one filled level for every 20 anions, which in oxides usually puts it 0.2 to 0.7 eV under the highest, and with nitrogen can put it further. Its conduction edge passes over up to as many empty levels that are spread over fewer than ten atoms.", "run_times": ["r²SCAN and HSE06 on the channel in our DFT code, 2 runs (3 to 12 atoms): 22 to 28 s each on 16 vCPUs (AMD EPYC, Intel Xeon).", "melt, quench and vibrations of the glass with PET-MAD, 6 runs (111 atoms): 1,100 to 2,789 s each on 4 vCPUs (AMD EPYC, Intel Xeon).", "r²SCAN relaxation of the glass in our DFT code, 6 runs (111 atoms): 137 to 367 s each on 16 vCPUs (AMD EPYC, Intel Xeon).", "levels of the glass in our DFT code, once with HSE06 and twice with dielectric-dependent PBE0, 6 runs (111 atoms): 236 to 490 s each on 16 vCPUs (AMD EPYC, Intel Xeon).", "melt and quench of the film with PET-MAD, 16 runs (132 atoms): 725 to 1,643 s each on 4 vCPUs (AMD EPYC, Intel Xeon).", "relaxation of the sheet on the film with PET-MAD and D3, 16 runs (168 atoms): 282 to 902 s each on 4 vCPUs (AMD EPYC, Intel Xeon).", "r²SCAN+rVV10 relaxation of the stack in our DFT code, 16 runs (168 atoms): 51 to 141 s each on 16 vCPUs (AMD EPYC, Intel Xeon)."]}